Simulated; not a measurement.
{"formula": "NaBi2FeO6", "space_group": "R3", "property": "band gap", "method": {"name": "HSE06, without phonons or spin–orbit coupling, but for the values that name the coupling", "program": "dft", "known_error": "In our tests on 44 magnetic insulators of 3d metals, HSE06 missed the measured gap, mostly an edge of absorption, by 0.7 eV on average, and was usually too wide."}, "notes": ["Whether the gap is direct is judged in the zone of the magnetic cell, which is twice as large as the crystal's primitive cell and folds its bands.", "That is with the moments along c, and is only an estimate, since a magnet's band edges may be other states in the two methods.", "The remaining notes are on the crystal's structure and ground state.", "r²SCAN+U can choose the wrong magnetic order, or give one to a crystal that really has none."], "values": {"band_gap_eV": 1.59, "gap_type": "indirect", "least_direct_gap_eV": 1.74, "band_gap_with_spin_orbit_eV": 1.55, "sizes_of_the_largest_moments_within_atomic_spheres_μB": {"Fe": 4.01, "O": 0.11}}, "structure": {"cell": {"a": 5.513, "c": 15.375}, "sites": [["Na", "3a", 0, 0, 0], ["Bi", "3a", 0, 0, 0.2116], ["Bi", "3a", 0, 0, 0.7246], ["Fe", "3a", 0, 0, 0.5183], ["O", "9b", 0.0085, 0.3866, 0.7901], ["O", "9b", 0.0633, 0.7002, 0.2749]], "relaxed_in": "r²SCAN+U (U = 2.5 eV on Fe)", "starting_structure": "a calculated one from the Alexandria database"}, "ground_state": {"method": "r²SCAN+U", "program": "dft", "energy_above_hull_meV_per_atom": 27, "band_gap_eV": 0.97, "band_gap_with_spin_orbit_eV": 0.93, "magnetic_order": "antiferromagnetic"}, "notes_on_the_results": {"notes": ["The gap with spin–orbit coupling is HSE06's, less the 0.04 eV that the coupling takes from the gap in r²SCAN+U on this structure."]}, "run_times": {"this_property": ["HSE06 single point (20 atoms, 32 k-points, spin-polarised): 31 s on 16 vCPUs (AMD EPYC)."]}}